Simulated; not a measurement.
{"property": "migration barrier, by several methods", "host": "BN", "host_structure": "zinc-blende", "defect": "interstitial K", "charge": 1, "unpaired_electrons": 0, "definition": "The highest point of the lowest path that was found on which the guest can travel without end in at least one direction, counted from the defect's lowest form (a form is a relaxed local minimum), at a fixed charge and spin. As for diffusion in equilibrium, the path needn't pass through that form, though a guest that starts there has to get out of it first. The guest may take a host atom's site while that atom stays beside it (within 3.3 Å for the lowest form, unless the path has a lower one, and about 4.7 Å on the way, or 0.3 Å more in the larger cell). It leaves out the energy to form the defect, and any trapping at others. That path is r²SCAN's, for travel in all three dimensions. Only this charge was tried. It needn't be the stable one at a given Fermi level.", "in_every_method": "The structures are r²SCAN's, in fixed supercells on the host's r²SCAN lattice, and the other methods' values are at those. A method shares the doubts of those that it builds on. There is no zero-point, thermal or spin–orbit term, and the two functionals have no added dispersion term. The values are for supercells with no spin polarisation, and a state with opposite moments on two parts of the defect can be lower. A charged cell has a uniform background, and no correction, which would nearly cancel in a barrier.", "check_against_measurements": "Only the two functionals were set against measurements of anything like this defect. The search can miss a lower form or path, which no later method would mend, and a measured barrier can include trapping or be along a harder direction.", "methods": [{"method": "r²SCAN", "program": "dft", "how": "Plane-wave PAW DFT, on the host's r²SCAN lattice, with the supercell fixed and all atoms free. Forms were relaxed from many starts and joined by climbing-image elastic bands, in r²SCAN at 420 eV, in 128 sites with one mean-value k-point. The search then went on from its low forms and hops in 432 sites with the Γ point. In all it took 90 relaxations and 61 bands in r²SCAN. r²SCAN's barrier is from single points on the deciding structures, at 520 eV with one mean-value k-point. Those runs were made earlier, and aren't among the times below.", "known_error": "It missed 10 loosely measured barriers of interstitials, most in nitrides, by 0.43 eV on average (at worst 1.15 too low).", "barrier_eV": 1.49}, {"method": "HSE06", "program": "dft", "how": "r²SCAN's value, plus the change from r²SCAN to HSE06 in self-consistent single points, in 128 sites at 520 eV with one mean-value k-point.", "known_error": "With its own structures it did about as well as r²SCAN on those.", "barrier_eV": 1.51}, {"method": "RPA+ on r²SCAN's orbitals", "program": "dft", "how": "r²SCAN's value, plus the change from r²SCAN to exact exchange with random-phase correlation and a local short-range correction, evaluated once on r²SCAN's orbitals. That is for the whole cell of 128 sites at 500 eV, without the cores' correlation, at the one k-point (½, ½, 0).", "known_error": "It wasn't checked on this sort of defect, and was no nearer than r²SCAN to other guests' measured barriers. Another k-point moved its change by up to 0.24 eV in a test with a small gap, and by 0.03 or less in four others.", "doubts": ["Some of these results are doubtful; see the notes after them."], "barrier_eV": 1.52, "each_run_with_its_scf": ["18.6 minutes on 32 vCPUs, with 21 GiB", "14.3 minutes on 32 vCPUs, with 21 GiB"], "notes_on_the_results": {"doubts": ["The program warned of close_contact, as given below."]}}, {"method": "RPA+ on HSE06's orbitals", "program": "dft", "how": "HSE06's value, plus the change from HSE06 to exact exchange with random-phase correlation and a local short-range correction, evaluated once on HSE06's orbitals. That is for the whole cell of 128 sites at 500 eV, without the cores' correlation, at the one k-point (½, ½, 0).", "known_error": "It wasn't checked on this sort of defect, and was no nearer than r²SCAN to other guests' measured barriers. Other k-points moved its change by up to 0.05 eV in five hops in Si and Ge.", "doubts": ["Some of these results are doubtful; see the notes after them."], "barrier_eV": 1.5, "each_run_with_its_scf": ["16.3 minutes on 32 vCPUs, with 27 GiB", "18.8 minutes on 32 vCPUs, with 27 GiB"], "notes_on_the_results": {"doubts": ["The program warned of close_contact, as given below."]}}, {"method": "CCSD(T) embedded in RPA+", "program": "dft", "how": "The value in RPA+ on HSE06's orbitals, plus the change when coupled cluster with singles, doubles and perturbative triples replaces it for 56 electrons on and around 1 K, 6 B and 6 N, in the same cell and at the same k-point. It keeps about 8 to 11 virtual natural orbitals for each occupied one, with an MP2 correction for more. The rest of the crystal stays in RPA+.", "known_error": "It wasn't checked on this sort of defect, and was no nearer than r²SCAN to other guests' measured barriers. A larger region or more virtual orbitals moved it by up to 0.03 eV in five simple closed-shell hops.", "doubts": ["Some of these results are doubtful; see the notes after them."], "barrier_eV": 1.47, "each_run_with_its_scf_and_rpa": ["38.3 minutes on 32 vCPUs, with 32 GiB", "36.2 minutes on 32 vCPUs, with 31 GiB"], "notes_on_the_results": {"doubts": ["The program warned of close_contact, as given below."]}}], "warnings_in_those_runs": {"close_contact": "In an SCF for embedding: The energy and forces may be inaccurate because atom 1 is only 1.60 Å from atom 128.", "correlation_precision": "With these settings, the correlated method runs partly below double precision."}, "structures": {"about": "r²SCAN's places in the smaller cell, in Å, of the atoms near the change, at the minimum and then at the saddle, where like atoms are paired by nearness. The saddle needn't lie beside the minimum, so the arrows needn't show a single hop, and an atom's periodic image may be nearer to the guest than the place that is shown. A star marks CCSD(T)'s region.", "unit_cell_ang": [[3.61, 0.0, 0.0], [0.0, 3.61, 0.0], [0.0, 0.0, 3.61]], "supercell_ang": [[0.0, 7.219, 7.219], [7.219, 0.0, 7.219], [7.219, 7.219, 0.0]], "atoms": ["K* 0.00 0.00 0.00 → 0.31 -0.31 -0.61", "B* -0.92 0.92 -0.92 → -0.89 0.89 -0.79", "N* 0.97 -0.97 0.97 → 0.76 -0.76 1.08", "B* 1.56 -1.56 -0.30 → 1.61 -1.61 -0.27", "N* 0.43 1.47 -1.47 → 0.41 1.54 -1.45", "N* -1.47 -0.43 -1.47 → -1.54 -0.41 -1.45", "N* -1.47 1.47 0.42 → -1.34 1.34 0.49", "B* 1.37 0.42 -2.23 → 1.41 0.45 -2.31", "B* -0.42 -1.37 -2.23 → -0.45 -1.41 -2.31", "N* 2.28 -0.50 -1.27 → 2.36 -0.53 -1.30", "N* 0.50 -2.28 -1.27 → 0.53 -2.36 -1.30", "B* -0.30 -1.56 1.56 → -0.36 -1.46 1.56", "B* 1.56 0.30 1.56 → 1.46 0.36 1.56", "N 0.48 -0.48 -3.12 → 0.48 -0.48 -3.14", "N 0.50 1.27 2.28 → 0.50 1.31 2.33", "N -1.27 -0.50 2.28 → -1.31 -0.50 2.33", "N 2.28 1.27 0.50 → 2.26 1.29 0.48", "N -1.27 -2.28 0.50 → -1.29 -2.26 0.48", "B -2.24 -1.37 -0.41 → -2.26 -1.37 -0.41", "B 1.37 2.24 -0.42 → 1.37 2.26 -0.41", "B -2.23 0.42 1.37 → -2.22 0.38 1.40", "B -0.42 2.23 1.37 → -0.38 2.22 1.40", "B 3.20 0.40 -0.39 → 3.21 0.40 -0.39", "B -0.40 -3.20 -0.39 → -0.40 -3.21 -0.39", "N 0.48 3.12 0.48 → 0.49 3.13 0.49", "N -3.12 -0.48 0.48 → -3.13 -0.49 0.49", "N 2.42 -2.42 0.53 → 2.42 -2.42 0.57", "B -0.44 2.32 -2.32 → -0.45 2.34 -2.32", "B -2.32 0.44 -2.32 → -2.34 0.45 -2.32", "B -0.40 0.40 3.20 → -0.40 0.40 3.22"]}, "run_times": ["r²SCAN single point, in the DFT code, 2 runs (129 atoms): 8 to 9 s each on 16 vCPUs (AMD EPYC).", "HSE06 single point, in the DFT code, 2 runs (129 atoms): 26 to 28 s each on 16 vCPUs (AMD EPYC).", "RPA+ single point on r²SCAN's orbitals, in the DFT code, 2 runs (129 atoms): 858 to 1,121 s each on 32 vCPUs (AMD EPYC).", "RPA+ single point on HSE06's orbitals, in the DFT code, 2 runs (129 atoms): 981 to 1,127 s each on 32 vCPUs (AMD EPYC).", "CCSD(T) within RPA+ single point on HSE06's orbitals, in the DFT code, 2 runs (129 atoms): 2,177 to 2,299 s each on 32 vCPUs (AMD EPYC)."]}